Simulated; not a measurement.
{"formula": "BaSr2GaO", "space_group": "P4/mmm", "property": "plasma frequency and Fermi velocity", "method": {"name": "r²SCAN+rVV10", "program": "The DFT code and BoltzTraP2 26.3.1", "known_error": "In our tests on 28 metals, its plasma frequencies missed the measured ones by 13% in the median and were mostly too high, most of all in the magnets Fe and FeSn, at 1.7 and 2.6 times the measured."}, "notes": ["BoltzTraP2 interpolated the bands from 476 irreducible k-points. The sums over the Fermi surface are at 300 K, without spin–orbit coupling, averaged over magnetic domains. The plasma frequency is Drude's, unscreened. All electrons are taken to have one mean free path λ, which isn't calculated. Correlations that make electrons heavier are left out.", "These are the figures of the magnetic order that is given, and can change much with that order.", "The remaining notes are on the crystal's structure and ground state.", "r²SCAN+rVV10 can give a metal moments that are too large, or that the real one lacks, and can choose the wrong order."], "caution": "The crystal's structure or ground state is in some doubt; see the notes after the results.", "structure": {"cell": {"a": 5.091, "c": 5.444}, "sites": [["Ba", "1a", 0, 0, 0], ["Sr", "2e", 0, 0.5, 0.5], ["Ga", "1c", 0.5, 0.5, 0], ["O", "1b", 0, 0, 0.5]], "relaxed_in": "r²SCAN+rVV10", "starting_structure": "a calculated one from the Alexandria database"}, "values": {"plasma_frequency_eV": 1.42, "rms_fermi_velocity_1e5_m_per_s": 2.23, "resistivity_times_mean_free_path_1e-16_ohm_m2": 63.4, "lowest_plasma_frequency_eV": 1.33, "highest_plasma_frequency_eV": 1.6, "resistivity_times_mean_free_path_along_best_axis_1e-16_ohm_m2": 58.9, "resistivity_times_mean_free_path_along_worst_axis_1e-16_ohm_m2": 65.9}, "ground_state": {"method": "r²SCAN+rVV10", "program": "dft", "energy_above_hull_meV_per_atom": 61, "magnetic_order": "antiferromagnetic"}, "notes_on_the_results": {"notes": ["The plasma frequency is 1.33 eV in the ab plane and 1.60 along c, with a root mean square of 1.42. On their own k-mesh, these sums have 0.44 states per eV and atom at the Fermi level.", "The resistivity times λ is 65.9 × 10⁻¹⁶ Ω m² in the ab plane and 58.9 along c, with a harmonic mean of 63.4.", "The remaining notes are on the crystal's structure and ground state.", "In its magnetic order, a distortion strains the crystal by up to 0.8% and shifts atoms by up to 0.01 Å, which is averaged out in the structure that is given."]}, "run_times": {"this_property": ["r²SCAN+rVV10 single point with band energies, 7 runs (20 atoms, 192 k-points, spin-polarised): from 50 s (bands at 36 k-points) to 5.1 min (bands at 320 k-points) on 16 vCPUs, summing to 18 min.", "BoltzTraP2, band interpolation and Boltzmann transport, 4 runs (20 atoms): from 3 s (14 bands, 80 irreducible k-points) to 6 s (16 bands, 476 irreducible k-points) on 4 vCPUs (AMD EPYC), summing to 16 s.", "Together these used 4.7 vCPU-hours."]}}